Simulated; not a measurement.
{"step": "SiH3N(CH3)2* → SiH2N(CH3)2* + H*", "covered_by": "acac*, 4 in the cell, or 2.6 a nm²", "abbreviations": {"acac": "acetylacetonate, C5H7O2"}, "face": "CoSi(100)", "about": "Part of a network of reactions for the thermal atomic layer deposition of CoSi on itself. The slab was cut from the crystal at rev-vdW-DF2's lattice (a = 4.419 Å), and is 7.5 Å thick, with its lowest 50% of atoms held and Co and Si outermost. In rev-vdW-DF2 it had the lowest surface energy, by only 1 to 3%, of 29 endings of 6 low-index faces that aren't polar, each in its smallest cell, at chemical potentials midway between those of the film's equilibria with its two neighbouring solids. In rev-vdW-DF2's tests of this slab with Cl, CO and an adatom, a finer k-mesh than the energies' moved an energy of adsorption by up to 0.008 eV (0.5%), a wider cell (where the site was the same) by 0.005 eV (0.3%), and more held layers by 0.01 eV (0.7%), where the percentages are of those energies' mean size. The clean slab has no moment in rev-vdW-DF2, but r²SCAN+rVV10 has a magnetic state that is 20 meV an atom lower, which isn't used.", "method": "Plane-wave PAW DFT in our DFT code. rev-vdW-DF2 made the structures and vibrations, from starts that learned potentials proposed, and r²SCAN+rVV10, optB88-vdW and RPBE are single points on those structures. optB88-vdW is close kin to rev-vdW-DF2, so their agreement shows little. RPBE has no dispersion, so it binds large fragments too weakly, to the slab and to each other. A star marks what is adsorbed. Energies are electronic, with no zero-point energy unless they say so. PET-MAD ran with D3 dispersion. The slab is Co64Si64, with its lowest 64 atoms held, in a cell of 1.56 nm² by 25 Å, with a dipole correction. Its k-mesh is 2×2 shifted for structures and 2×2 shifted for energies, which are extrapolated from a Gaussian smearing of 0.2 eV. Each energy had a search for lower electronic states. rev-vdW-DF2's also tested for a magnet, and the other methods have spin only where it found one. In a bond or a structure the slab's atoms are marked (s) and the layer's (l), and z is from the slab's highest atom under the layer alone. Atoms count as bonded within 1.22 times the sum of their covalent radii plus 0.1 Å, and hollows of different stacking aren't told apart. Wavenumbers are with the slab held still, so by the reduced mass the stretch of a bond to one of its atoms is too low, by up to about half where that atom is much the lighter. The layer is held still too, so the stretch of a heavy atom's bond to one of its light atoms can be several times too low. The layer's copies are spectators, and whatever the equation names is added to them. Every structure has that same count, which stay whole on the slab but are arranged anew, and its energy is taken against the layer alone, as its own search arranged it, which needn't be the lowest way. What is added can squeeze the spectators into the rest of a small cell, which can cost more than on a wide face at this coverage. Only a metal atom that is added, bare or in a complex, may bond to spectators, and not if one of its ligands is their like. Any other bond to one counts as another species, and so as another step. Whether such a layer would form, or last at a process's temperature, isn't tested here. Each reactant and product is at its lowest found, in a cell of its own with the whole layer. But SiH3N(CH3)2* was sought by landing the free molecule, so a lower form may lie behind a barrier. A path may pass through such a form, and the values still count from the given one.", "the_layer_alone_in_rev-vdW-DF2": {"copies_by_their_bonds": {"C to 1 Co (×3); O to 1 Si (×2)": 1, "C to 1 Co (×2); O to 1 Si (×2)": 1, "C to 1 Co; C to 1 Co and 1 Si; O to 1 Si (×2)": 1, "O to 1 Co; O to 1 Si": 1}}, "search": "The learned potential PET-MAD began 18 scans and 40 guesses with the bonds half made, tried tops in 80 further arrangements of the spectators, and refined the lowest. DFT tried 2 of its lowest paths, and a lower one may exist. Moves between sites, of the spectators too, are taken to be faster than the step.", "known_errors": ["Against 15 barriers of small molecules on Ru, Rh, Ir and NiAl, derived from measurements (three are those of functionals that match molecular beams, one of them RPBE), the mean absolute error was 0.41 eV (46% of the mean size) in rev-vdW-DF2, 0.50 (55%) in r²SCAN+rVV10, 0.35 (39%) in optB88-vdW and 0.16 (18%) in RPBE. On average rev-vdW-DF2 put the 7 from the gas 0.56 eV (77%) too low, the 5 splittings on the surface 0.29 eV (31%) too low and the 3 recombinations 0.28 eV (22%) too high. In rev-vdW-DF2, 29 differences between them of over 0.2 eV (0.87 on average) were 58% off, and 86% had the right sign. So rev-vdW-DF2 missed our pass mark (0.2 eV and 25%, with differences under 50% off and 85% right in sign). RPBE met it. Trends between faces are barely tested. No measured case had a halogen, a precursor or a large ligand, or was on Mo or a silicide.", "That check is of clean faces. Among spectators only two values were checked, water's binding among O on Ru and CO's barrier to burning among O on Rh (with 0.44 of a layer, against the measured 0.5), and the mean absolute error was 0.18 eV (20% of the mean size) in rev-vdW-DF2, 0.33 (37%) in r²SCAN+rVV10, 0.18 (21%) in optB88-vdW and 0.27 (30%) in RPBE. These are too few for a pass.", "A lower arrangement may exist. A fragment that is no step's reactant has seldom had such a start.", "Of 161 random states and tops on covered faces, a search twice as long from another seed found one lower by over 0.1 eV for 29 (18%), by 1.12 eV at most, and only a higher one for 25. It found one for 1 of the 2 that had none.", "In 14 random cases with no spin in the narrower cells, VASP's r²SCAN+rVV10 gave the saddles' heights over their two ends within 0.008 eV of this program's on average (1.0% of their mean size), and 0.04 eV at worst."], "outcome": "The top is a saddle that was converged on DFT's forces, with a negative curvature along its mode. DFT relaxations from its two sides gave the structures before and after it. Those could stop at 0.05 eV/Å, so either may be a shelf and no true minimum.", "top_above_the_reactants_eV": {"covered": {"rev-vdW-DF2": 0.16, "r²SCAN+rVV10": -0.08, "optB88-vdW": 0.23, "RPBE": 0.92, "range": "1.00 eV, 288% of their mean size (0.31 eV without RPBE)"}, "clean": {"rev-vdW-DF2": 0.07, "r²SCAN+rVV10": 0.09, "optB88-vdW": 0.09, "RPBE": 0.08}}, "top_above_the_free_molecule_eV": {"covered": {"rev-vdW-DF2": -0.23, "r²SCAN+rVV10": -0.47, "optB88-vdW": -0.32, "RPBE": 1.1, "range": "1.57 eV, 296% of their mean size (0.24 eV without RPBE)", "signs": "differ, but only by RPBE's"}, "clean": {"rev-vdW-DF2": -1.98, "r²SCAN+rVV10": -2.25, "optB88-vdW": -1.88, "RPBE": -0.73}}, "rise_of_the_top_from_the_clean_face_eV": {"rev-vdW-DF2": 1.75, "r²SCAN+rVV10": 1.79, "optB88-vdW": 1.56, "RPBE": 1.83, "range": "0.27 eV, 16% of their mean size (0.23 eV without RPBE)", "signs": "agree"}, "rates": {"about": "By transition-state theory, at kT/h over the highest in free energy of the top and the two sides, with no tunnelling, diffusion or count of equivalent paths. Where two fragments meet, a constant is per site, and is to be multiplied by both coverages. The adsorbate's atoms vibrate harmonically on a rigid slab, with imaginary modes and those under 50 cm⁻¹ raised to that, which understates the entropy of what is loosely bound. They leave out the layer's own vibrations and the entropy of its arrangements. The products apart have no energy here, so no rise to them is counted.", "°C": [200, 300, 400], "forward": {"rev-vdW-DF2_zero_point_change_to_the_top_eV": -0.01, "rev-vdW-DF2_prefactor_over_the_top_at_300_°C_per_s": "7.0e+09", "log10_rate_constant_per_s": {"rev-vdW-DF2": [8.3, 8.5, 8.7], "r²SCAN+rVV10": [10.9, 10.7, 10.5], "optB88-vdW": [7.6, 8.0, 8.2], "RPBE": [0.2, 1.9, 3.0], "range": [10.7, 8.8, 7.5], "range_without_RPBE": [3.3, 2.7, 2.3]}}, "from_the_gas": {"about": "Of an ideal gas that is trapped at every collision, and then either leaves or takes this step, on 15 sites a nm². It assumes a free way to where the path begins, which may be a ready hole in the layer, so the real chance may be orders of magnitude lower.", "collisions_per_site_and_s_at_10_Pa": [9300.0, 8500.0, 7800.0], "log10_chance_per_collision_if_the_way_in_is_free": {"rev-vdW-DF2": [-4.1, -4.4, -4.6], "r²SCAN+rVV10": [-1.6, -2.3, -2.8], "optB88-vdW": [-3.2, -3.7, -3.9], "RPBE": [-18.3, -16.1, -14.6], "range": [16.7, 13.8, 11.8], "range_without_RPBE": [2.5, 2.1, 1.8]}}}, "in_rev-vdW-DF2": {"apart": {"SiH3N(CH3)2*": "it lies clear of the slab", "H*": "H to 2 Co"}, "along_the_path": {"before": {"eV_against_the_top_on_the_structures_mesh": -0.03, "parting_Si10–H11_Å": 1.83, "bonded": "N to 1 Si; Si to 1 Co and 1 Si; H to 1 Co"}, "top": {"eV_against_the_top_on_the_structures_mesh": 0.0, "parting_Si10–H11_Å": 2.18, "bonded": "N to 1 Si; Si to 1 Co and 1 Si; H to 1 Co"}, "after": {"eV_against_the_top_on_the_structures_mesh": -0.05, "parting_Si10–H11_Å": 2.57, "bonded": "N to 1 Si; Si to 1 Co and 1 Si; H to 2 Co"}}, "at_the_top": {"bonds_to_the_slab_Å": {"N5–Si(s)": [1.99], "Si10–Co(s)": [2.19], "Si10–Si(s)": [2.7], "H11–Co(s)": [1.53]}, "own_bonds_Å": {"C1–N5": 1.47, "N5–C6": 1.48, "N5–Si10": 1.88, "Si10–H12": 1.49, "Si10–H13": 1.51}, "bader_charge_e": -0.19, "bader_charges_e": {"C1": 0.28, "N5": -1.5, "C6": 0.28, "Si10": 2.08}, "work_function_eV": {"the_layer_alone": 3.63, "with_it": 3.29}, "moment_of_the_cell_μB": 0.69, "wavenumbers_cm-1": "397i 101 135 144 213 224 254 281 316 328 364 373 449 555 562 714 819 897 950 1019 1078 1120 1148 1212 1378 1404 1411 1428 1432 1446 1771 2060 2168 2892 2915 2956 2989 3016 3039", "to_the_nearest_spectators_Å": ["H8–O(l) 2.26", "H12–O(l) 2.46", "H3–O(l) 2.47"], "structure_Å": "C1 0.00 0.00 2.55; H2 0.49 0.89 2.11; H3 -1.09 0.07 2.39; H4 0.22 -0.02 3.63; N5 0.53 -1.21 1.90; C6 -0.13 -2.42 2.43; H7 0.02 -2.46 3.53; H8 -1.21 -2.39 2.20; H9 0.31 -3.32 1.98; Si10 2.40 -1.39 1.92; H11 4.12 -2.08 0.78; H12 2.81 -0.05 2.41; H13 2.59 -2.31 3.10; Si(s) 0.61 -1.02 -0.08; Co(s) 2.90 -1.99 -0.13; O(l) -3.28 -1.64 1.74; O(l) 3.33 2.21 1.58; O(l) -2.62 1.90 1.76"}}, "notes": ["SiH3N(CH3)2* is bound differently on the clean face (N to 1 Si; Si to 1 Co and 1 Si; H to 1 Co), so the two faces' values are of unlike states.", "Some of the clean face's values are from a cell of another width.", "Where a top lies below the reactants or the products, the barrier is only the rise to the higher of those.", "In RPBE the reactant lies above the free molecule at this structure, so barriers and rates from that state mean little there."], "doubts": ["The barrier to getting through the layer from the gas has no estimate here, and may be what limits this step.", "Some of these results are doubtful; see the notes after them."], "notes_on_the_results": {"doubts": ["On PET-MAD 8 of 56 starts of SiH3N(CH3)2* broke up, so it may split where it reaches the slab, as most of those starts put it in a ready hole in the layer. Its state is only the lowest that stayed whole.", "In rev-vdW-DF2 2 of 5 starts of SiH3N(CH3)2* on the clean face didn't stay as they were. The lowest of those became SiH2N(CH3)2* + H*, 0.10 eV below the given state, which may be short-lived.", "On PET-MAD 37 of 112 starts of SiH3N(CH3)2* on the clean face broke up, so it may split as it lands. Its state is only the lowest that stayed whole.", "The top has a moment, but r²SCAN+rVV10 would make the whole slab a magnet. So that method ran without spin, and its energy includes rev-vdW-DF2's change with spin, of -0.02 eV."]}, "run_times": ["a search for a fragment's layers with the learned potential PET-MAD (268 atoms): 9,609 s on 16 vCPUs (AMD EPYC).", "anneals by molecular dynamics, and relaxations with a learned potential, and not DFT (184 atoms): 136 s on one shared H100.", "relaxations with a learned potential, and not DFT (184 atoms): 2 s on one shared H100.", "rev-vdW-DF2 relaxation of a slab in our DFT code, 4 runs (184 atoms): 421 to 984 s each on 16 vCPUs (AMD EPYC).", "rev-vdW-DF2 single point on a slab in our DFT code, with a search for lower electronic states, 5 runs (184 to 197 atoms): 63 to 2,833 s each on 16 vCPUs (AMD EPYC, Intel Xeon).", "a search for a fragment's poses with the learned potential PET-MAD (141 atoms): 1,476 s on 16 vCPUs (AMD EPYC).", "a search for a step's saddles with the learned potential PET-MAD, 2 runs (141 to 197 atoms): 1,372 to 3,194 s each on 16 vCPUs (Intel Xeon).", "a search for a fragment's poses among spectators with the learned potential PET-MAD (197 atoms): 3,993 s on 16 vCPUs (Intel Xeon).", "rev-vdW-DF2 search for a saddle and its ends in our DFT code, with the learned potential PET-MAD choosing the steps (197 atoms): 6,512 s on 16 vCPUs (Intel Xeon).", "r²SCAN+rVV10 single point on a slab in our DFT code, with a search for lower electronic states, 2 runs (184 to 197 atoms): 225 to 449 s each on 16 vCPUs (AMD EPYC, Intel Xeon).", "optB88-vdW single point on a slab in our DFT code, with a search for lower electronic states, 2 runs (184 to 197 atoms): 78 to 1,858 s each on 16 vCPUs (AMD EPYC).", "RPBE single point on a slab in our DFT code, with a search for lower electronic states, 2 runs (184 to 197 atoms): 103 to 810 s each on 16 vCPUs (Intel Xeon).", "rev-vdW-DF2 force constants of an adsorbate by finite differences in our DFT code, 3 runs (197 atoms): 1,149 to 2,645 s each on 16 vCPUs (AMD EPYC, Intel Xeon)."]}